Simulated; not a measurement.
{"series": "A free film of monoclinic (P2₁/c) HfO2 with (110) faces, 8 layers of cations thick, at its crystal's own lattice, with n × (O replaced by 2 F) on each face of the cell", "what_changes": "the number n", "about": "These values are gathered from the members' own records, and the series may have further members that aren't given here. A pair of members is compared in the methods that have both. The methods disagree on it if two put it in opposite orders, each by more than any stated margin, and it's otherwise too close to tell if one is within that margin. Signs are counted likewise. A percentage is null where the mean size is within the margin. Agreement between methods doesn't show that they're right.", "quantities": [{"quantity": "the mean surface energy of its two faces, against free HF and H2O at 0 K, in J/m²", "methods_and_checks": ["Single points, in VASP unless another code is named, on r²SCAN+rVV10 structures that the learned potential PET-MAD searched, at 0 K with static nuclei. One-shot HSE06 is HSE06's energy and levels on r²SCAN+rVV10's orbitals, without self-consistency. It hasn't been checked against measurements. A search with twice the effort, from another seed, found a lower form, by over 0.02 J/m², in 3 of 34 films with an ending or moved ions that keep their phase. The largest gain was 0.09 J/m², or 8% of their mean surface energy. The records give the forms so found, but a film with no such start may have missed as much."], "members": [{"member": "n = 1", "r²SCAN+rVV10": 0.64, "r²SCAN": 0.419, "PBEsol": 0.402, "LDA": 0.522, "one-shot HSE06": 0.342}, {"member": "n = 2", "r²SCAN+rVV10": -0.168, "r²SCAN": -0.359, "PBEsol": -0.27, "LDA": -0.248, "one-shot HSE06": -0.335}, {"member": "n = 3", "note": "It lies on another cut of the crystal than the one that breaks the fewest bonds, on which it ended higher or left its phase. Its cut leaves part of a rumpled layer on each face, so each of its layers here joins parts of two. Like films may lie on either cut, and a difference between them can be mainly due to that. The bare film that its change counts from lies on another cut of the crystal, so that change includes rearranging the film from one cut to the other. Its cut leaves two unlike faces.", "r²SCAN+rVV10": -0.818, "r²SCAN": -0.99, "PBEsol": -0.789, "LDA": -0.871, "one-shot HSE06": -0.863}], "agreement": {"margin": 0.02, "all methods": {"on_each_member's_sign": {"agree": 3, "disagree": 0}, "on_each_pair's_order": {"agree": 3, "disagree": 0}}, "r²SCAN against r²SCAN+rVV10": {"on_each_member's_sign": {"agree": 3, "disagree": 0}, "on_each_pair's_order": {"agree": 3, "disagree": 0}, "mean_difference": -0.195, "mean_absolute_difference_as_percent_of_the_mean_size": 35.9, "mean_absolute_difference_in_changes_between_members_as_percent_of_their_mean_size": 3.4}, "PBEsol against r²SCAN+rVV10": {"on_each_member's_sign": {"agree": 3, "disagree": 0}, "on_each_pair's_order": {"agree": 3, "disagree": 0}, "mean_difference": -0.104, "mean_absolute_difference_as_percent_of_the_mean_size": 22.7, "mean_absolute_difference_in_changes_between_members_as_percent_of_their_mean_size": 18.3}, "LDA against r²SCAN+rVV10": {"on_each_member's_sign": {"agree": 3, "disagree": 0}, "on_each_pair's_order": {"agree": 3, "disagree": 0}, "mean_difference": -0.0837, "mean_absolute_difference_as_percent_of_the_mean_size": 15.4, "mean_absolute_difference_in_changes_between_members_as_percent_of_their_mean_size": 4.5}, "one-shot HSE06 against r²SCAN+rVV10": {"on_each_member's_sign": {"agree": 3, "disagree": 0}, "on_each_pair's_order": {"agree": 3, "disagree": 0}, "mean_difference": -0.17, "mean_absolute_difference_as_percent_of_the_mean_size": 31.4, "mean_absolute_difference_in_changes_between_members_as_percent_of_their_mean_size": 17.4}}}, {"quantity": "the film's energy over the compound's usual crystal, against free HF and H2O at 0 K, in meV per cation", "methods_and_checks": ["Single points, in VASP unless another code is named, on r²SCAN+rVV10 structures that the learned potential PET-MAD searched, at 0 K with static nuclei. One-shot HSE06 is HSE06's energy and levels on r²SCAN+rVV10's orbitals, without self-consistency. It hasn't been checked against measurements. A search with twice the effort, from another seed, found a lower form, by over 0.02 J/m², in 3 of 34 films with an ending or moved ions that keep their phase. The largest gain was 0.09 J/m², or 8% of their mean surface energy. The records give the forms so found, but a film with no such start may have missed as much."], "members": [{"member": "n = 1", "r²SCAN+rVV10": 189.2, "r²SCAN": 123.9, "PBEsol": 118.9, "LDA": 154.2, "one-shot HSE06": 100.9}, {"member": "n = 2", "r²SCAN+rVV10": -49.5, "r²SCAN": -106.2, "PBEsol": -79.7, "LDA": -73.3, "one-shot HSE06": -98.8}, {"member": "n = 3", "note": "It lies on another cut of the crystal than the one that breaks the fewest bonds, on which it ended higher or left its phase. Its cut leaves part of a rumpled layer on each face, so each of its layers here joins parts of two. Like films may lie on either cut, and a difference between them can be mainly due to that. The bare film that its change counts from lies on another cut of the crystal, so that change includes rearranging the film from one cut to the other. Its cut leaves two unlike faces.", "r²SCAN+rVV10": -241.8, "r²SCAN": -292.7, "PBEsol": -233.2, "LDA": -257.3, "one-shot HSE06": -255.0}], "agreement": {"margin": 3.0, "all methods": {"on_each_member's_sign": {"agree": 3, "disagree": 0}, "on_each_pair's_order": {"agree": 3, "disagree": 0}}, "r²SCAN against r²SCAN+rVV10": {"on_each_member's_sign": {"agree": 3, "disagree": 0}, "on_each_pair's_order": {"agree": 3, "disagree": 0}, "mean_difference": -57.6, "mean_absolute_difference_as_percent_of_the_mean_size": 36.0, "mean_absolute_difference_in_changes_between_members_as_percent_of_their_mean_size": 3.3}, "PBEsol against r²SCAN+rVV10": {"on_each_member's_sign": {"agree": 3, "disagree": 0}, "on_each_pair's_order": {"agree": 3, "disagree": 0}, "mean_difference": -30.6, "mean_absolute_difference_as_percent_of_the_mean_size": 22.7, "mean_absolute_difference_in_changes_between_members_as_percent_of_their_mean_size": 18.3}, "LDA against r²SCAN+rVV10": {"on_each_member's_sign": {"agree": 3, "disagree": 0}, "on_each_pair's_order": {"agree": 3, "disagree": 0}, "mean_difference": -24.8, "mean_absolute_difference_as_percent_of_the_mean_size": 15.5, "mean_absolute_difference_in_changes_between_members_as_percent_of_their_mean_size": 4.5}, "one-shot HSE06 against r²SCAN+rVV10": {"on_each_member's_sign": {"agree": 3, "disagree": 0}, "on_each_pair's_order": {"agree": 3, "disagree": 0}, "mean_difference": -50.3, "mean_absolute_difference_as_percent_of_the_mean_size": 31.4, "mean_absolute_difference_in_changes_between_members_as_percent_of_their_mean_size": 17.4}}}, {"quantity": "the film's gap, in eV", "methods_and_checks": ["Single points, in VASP unless another code is named, on r²SCAN+rVV10 structures that the learned potential PET-MAD searched, at 0 K with static nuclei. One-shot HSE06 is HSE06's energy and levels on r²SCAN+rVV10's orbitals, without self-consistency. The crystals' ionisation energies in HSE06, one-shot or self-consistent, against 9 from photoemission on oxides and GaN: 7% off on average (our mark is 10%), and 3 are too large in size; the changes between them are 71% off (mark 50%), and 24 of 27 go the right way. This missed our marks. A search with twice the effort, from another seed, found a lower form, by over 0.02 J/m², in 3 of 34 films with an ending or moved ions that keep their phase. The largest gain was 0.09 J/m², or 8% of their mean surface energy. The records give the forms so found, but a film with no such start may have missed as much. One-shot gaps are wider than self-consistent ones by 10% in TiO2, 32% in CeO2, and within 5% of them in our other compounds that had both."], "members": [{"member": "n = 1", "r²SCAN+rVV10": 4.6, "one-shot HSE06": 5.84}, {"member": "n = 2", "r²SCAN+rVV10": 4.79, "one-shot HSE06": 6.01}, {"member": "n = 3", "note": "It lies on another cut of the crystal than the one that breaks the fewest bonds, on which it ended higher or left its phase. Its cut leaves part of a rumpled layer on each face, so each of its layers here joins parts of two. Like films may lie on either cut, and a difference between them can be mainly due to that. The bare film that its change counts from lies on another cut of the crystal, so that change includes rearranging the film from one cut to the other. Its cut leaves two unlike faces.", "r²SCAN+rVV10": 4.72, "one-shot HSE06": 5.94}], "agreement": {"margin": 0.05, "one-shot HSE06 against r²SCAN+rVV10": {"on_each_member's_sign": {"agree": 3, "disagree": 0}, "on_each_pair's_order": {"agree": 3, "disagree": 0}, "mean_difference": 1.23, "mean_absolute_difference_as_percent_of_the_mean_size": 26.1, "mean_absolute_difference_in_changes_between_members_as_percent_of_their_mean_size": 10.5}}}, {"quantity": "the crystal's ionisation energy through the film's faces, as their mean, in eV", "methods_and_checks": ["Single points, in VASP unless another code is named, on r²SCAN+rVV10 structures that the learned potential PET-MAD searched, at 0 K with static nuclei. One-shot HSE06 is HSE06's energy and levels on r²SCAN+rVV10's orbitals, without self-consistency. The crystals' ionisation energies in HSE06, one-shot or self-consistent, against 9 from photoemission on oxides and GaN: 7% off on average (our mark is 10%), and 3 are too large in size; the changes between them are 71% off (mark 50%), and 24 of 27 go the right way. This missed our marks. A search with twice the effort, from another seed, found a lower form, by over 0.02 J/m², in 3 of 34 films with an ending or moved ions that keep their phase. The largest gain was 0.09 J/m², or 8% of their mean surface energy. The records give the forms so found, but a film with no such start may have missed as much. One-shot gaps are wider than self-consistent ones by 10% in TiO2, 32% in CeO2, and within 5% of them in our other compounds that had both."], "members": [{"member": "n = 1", "r²SCAN+rVV10": 8.48, "one-shot HSE06": 9.21}, {"member": "n = 2", "r²SCAN+rVV10": 9.83, "one-shot HSE06": 10.57}, {"member": "n = 3", "note": "It lies on another cut of the crystal than the one that breaks the fewest bonds, on which it ended higher or left its phase. Its cut leaves part of a rumpled layer on each face, so each of its layers here joins parts of two. Like films may lie on either cut, and a difference between them can be mainly due to that. The bare film that its change counts from lies on another cut of the crystal, so that change includes rearranging the film from one cut to the other. Its cut leaves two unlike faces.", "r²SCAN+rVV10": 9.41, "one-shot HSE06": 10.14}], "agreement": {"margin": 0.05, "one-shot HSE06 against r²SCAN+rVV10": {"on_each_member's_sign": {"agree": 3, "disagree": 0}, "on_each_pair's_order": {"agree": 3, "disagree": 0}, "mean_difference": 0.733, "mean_absolute_difference_as_percent_of_the_mean_size": 7.9, "mean_absolute_difference_in_changes_between_members_as_percent_of_their_mean_size": 0.7}}}, {"quantity": "the energy of the change from the bare film, against free HF and H2O at 0 K, in eV for each (O replaced by 2 F)", "methods_and_checks": ["Single points, in VASP unless another code is named, on r²SCAN+rVV10 structures that the learned potential PET-MAD searched, at 0 K with static nuclei. One-shot HSE06 is HSE06's energy and levels on r²SCAN+rVV10's orbitals, without self-consistency. It hasn't been checked against measurements. A search with twice the effort, from another seed, found a lower form, by over 0.02 J/m², in 3 of 34 films with an ending or moved ions that keep their phase. The largest gain was 0.09 J/m², or 8% of their mean surface energy. The records give the forms so found, but a film with no such start may have missed as much."], "members": [{"member": "n = 1", "r²SCAN+rVV10": -2.979, "r²SCAN": -2.939, "PBEsol": -2.665, "LDA": -2.83, "one-shot HSE06": -2.776}, {"member": "n = 2", "r²SCAN+rVV10": -2.444, "r²SCAN": -2.39, "PBEsol": -2.127, "LDA": -2.325, "one-shot HSE06": -2.187}, {"member": "n = 3", "note": "It lies on another cut of the crystal than the one that breaks the fewest bonds, on which it ended higher or left its phase. Its cut leaves part of a rumpled layer on each face, so each of its layers here joins parts of two. Like films may lie on either cut, and a difference between them can be mainly due to that. The bare film that its change counts from lies on another cut of the crystal, so that change includes rearranging the film from one cut to the other. Its cut leaves two unlike faces.", "r²SCAN+rVV10": -2.142, "r²SCAN": -2.09, "PBEsol": -1.827, "LDA": -2.041, "one-shot HSE06": -1.874}], "agreement": {"margin": 0.03, "all methods": {"on_each_member's_sign": {"agree": 3, "disagree": 0}, "on_each_pair's_order": {"agree": 3, "disagree": 0}}, "r²SCAN against r²SCAN+rVV10": {"on_each_member's_sign": {"agree": 3, "disagree": 0}, "on_each_pair's_order": {"agree": 3, "disagree": 0}, "mean_difference": 0.0487, "mean_absolute_difference_as_percent_of_the_mean_size": 1.9, "mean_absolute_difference_in_changes_between_members_as_percent_of_their_mean_size": 1.7}, "PBEsol against r²SCAN+rVV10": {"on_each_member's_sign": {"agree": 3, "disagree": 0}, "on_each_pair's_order": {"agree": 3, "disagree": 0}, "mean_difference": 0.315, "mean_absolute_difference_as_percent_of_the_mean_size": 12.5, "mean_absolute_difference_in_changes_between_members_as_percent_of_their_mean_size": 0.4}, "LDA against r²SCAN+rVV10": {"on_each_member's_sign": {"agree": 3, "disagree": 0}, "on_each_pair's_order": {"agree": 3, "disagree": 0}, "mean_difference": 0.123, "mean_absolute_difference_as_percent_of_the_mean_size": 4.9, "mean_absolute_difference_in_changes_between_members_as_percent_of_their_mean_size": 5.7}, "one-shot HSE06 against r²SCAN+rVV10": {"on_each_member's_sign": {"agree": 3, "disagree": 0}, "on_each_pair's_order": {"agree": 3, "disagree": 0}, "mean_difference": 0.243, "mean_absolute_difference_as_percent_of_the_mean_size": 9.6, "mean_absolute_difference_in_changes_between_members_as_percent_of_their_mean_size": 7.8}}}, {"quantity": "the mean surface stress, in N/m", "methods_and_checks": ["Single points, in VASP unless another code is named, on r²SCAN+rVV10 structures that the learned potential PET-MAD searched, at 0 K with static nuclei. One-shot HSE06 is HSE06's energy and levels on r²SCAN+rVV10's orbitals, without self-consistency. It hasn't been checked against measurements. A search with twice the effort, from another seed, found a lower form, by over 0.02 J/m², in 3 of 34 films with an ending or moved ions that keep their phase. The largest gain was 0.09 J/m², or 8% of their mean surface energy. The records give the forms so found, but a film with no such start may have missed as much."], "members": [{"member": "n = 1", "r²SCAN+rVV10": 0.15}, {"member": "n = 2", "r²SCAN+rVV10": -0.35}, {"member": "n = 3", "note": "It lies on another cut of the crystal than the one that breaks the fewest bonds, on which it ended higher or left its phase. Its cut leaves part of a rumpled layer on each face, so each of its layers here joins parts of two. Like films may lie on either cut, and a difference between them can be mainly due to that. The bare film that its change counts from lies on another cut of the crystal, so that change includes rearranging the film from one cut to the other. Its cut leaves two unlike faces.", "r²SCAN+rVV10": 1.03}]}]}